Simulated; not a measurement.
{"formula": "Ti2Ag", "space_group": "I4/mmm", "property": "relaxed structure and ground state", "method": {"name": "PBEsol", "program": "dft", "in_general": "The crystal is relaxed with density functional theory in a plane-wave PAW code, using PBEsol, a GGA functional, with spin. DFT starts from a learned potential's guess (PET-MAD or PET-OMat) where that lies near the starting structure, and from the starting structure too where the guess goes far. A few collinear magnetic orders are tried wherever a moment survives, and the relaxation keeps the starting symmetry unless such an order lowers it. All this is at 0 K, for perfectly ordered crystals, without zero-point energy, spin–orbit coupling, a Hubbard U or long-range dispersion forces."}, "structure": {"cell": {"a": 2.899, "c": 11.854}, "sites": [["Ti", "4e", 0, 0, 0.3285], ["Ag", "2a", 0, 0, 0]], "relaxed_in": "PBEsol", "starting_structure": "a calculated one from the Materials Project", "before_relaxation": {"space_group": "I4/mmm", "cell": {"a": 2.945, "c": 11.824}, "sites": [["Ti", "4e", 0, 0, 0.3285], ["Ag", "2a", 0, 0, 0]]}}, "values": {"volume_Å3_per_atom": 16.6, "density_g_per_cm3": 6.79, "formation_energy_eV_per_atom": -0.075, "band_gap_eV": 0.0, "magnetic_order": "none"}, "notes_on_the_results": {"notes": ["Relaxed Ti₂Ag: space group I4/mmm, 3 atoms in the primitive cell, 16.60 Å³ per atom, 6.79 g/cm³", "Neighbours: Ti has 8 Ti (4 at 2.77 and 4 at 2.90 Å) and 4 Ag at 2.89 Å [cuboctahedron]. Ag has 8 Ti at 2.89 Å and 4 Ag at 2.90 Å [cuboctahedron].", "Formation energy: −0.075 eV per atom, from ω-Ti (space group P6/mmm; PBEsol puts this form 14 meV per atom lower than hcp Ti) and fcc Ag (space group Fm-3m).", "Magnetism: no moments. No lower state came from starting with parallel spins.", "Band gap (PBEsol): none, so it is a metal. The density of states at the Fermi level, averaged over about 0.1 eV, is 0.68 per eV per atom."]}, "run_times": {"this_calculation": ["PBEsol single point, 4 runs (3 atoms): from 4 s (243 k-points, spin-polarised) to 6 s (576 k-points, spin-polarised, light settings) on 4 vCPUs, summing to 19 s.", "PBEsol relaxation, 2 runs (3 atoms): 9 s (800 k-points, 7 steps) and 20 s (4,096 k-points, 6 steps) on 4 vCPUs (AMD EPYC).", "PBEsol single point with band energies (3 atoms, 1,125 k-points, bands at 351 k-points): 8 s on 4 vCPUs (AMD EPYC).", "Together these used 3.7 vCPU-minutes."]}}